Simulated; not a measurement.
{"formula": "NaCeCu2Cl8", "space_group": "P-1", "property": "effective masses", "method": {"name": "r²SCAN+U without spin–orbit coupling or phonons, as the bare bands' conductivity masses, averaged over each edge's carriers at 300 K", "program": "The DFT code and BoltzTraP2 26.3.1"}, "notes": ["A carrier's mass is the harmonic mean over directions.", "The distance to the next band is the least at one k-point, among the states within 0.1 eV of the edge.", "A density-of-states mass is that of one band with both spins which would hold as many carriers.", "The moments are held in their order, which a real crystal may have lost at 300 K. Another order, even of nearly the same energy, can halve or double a heavy mass.", "These masses can depend strongly on the U, and with the same U two codes differed by a quarter in one of our tests. Real carriers in such a crystal may hop as small polarons, which are left out.", "Coordinates of k are in the reciprocal axes of the conventional cell.", "The remaining notes are on the crystal's structure and ground state.", "r²SCAN binds monovalent Cu in halides too weakly against divalent Cu and the metal, by 0.3 to 0.5 eV for each Cu atom in our tests against measurement. So it makes the real CuCl, CuBr and CuI unstable, and halides with less Cu too stable.", "r²SCAN+U can choose the wrong magnetic order, or give one to a crystal that really has none."], "caution": "Some of these results are doubtful; see the notes after them.", "values": {"electron_mass_mₑ": 11, "electron_masses_by_direction_mₑ": {"at 5° from [1−10]": 7.3, "at 23° from [110]": 10, "at 16° from c": 29}, "electron_density_of_states_mass_mₑ": 5.7, "effective_density_of_conduction_states_at_300_K_per_cm3": 3.4e+20, "conduction_bottom_at": "zone-boundary point k = (0, 0.5, −0.5)", "distance_to_the_next_conduction_band_of_its_spin_eV": 0.15, "distance_to_the_conduction_bottom_of_the_other_spin_eV": 0.29, "hole_mass_mₑ": 9.1, "hole_masses_by_direction_mₑ": {"at 5° from a": 4.3, "at 14° from b": 15, "at 11° from the normal to the ab plane": 36}, "hole_density_of_states_mass_mₑ": 5.3, "effective_density_of_valence_states_at_300_K_per_cm3": 3e+20, "valence_top_at": "zone-boundary point k = (0.5, −0.5, 0.5)", "distance_to_the_next_valence_band_of_its_spin_eV": 0.18, "distance_to_the_valence_top_of_the_other_spin_eV": 0.5}, "structure": {"cell": {"a": 6.315, "b": 6.618, "c": 8.276, "alpha": 108.11, "beta": 89.71, "gamma": 103.4}, "sites": [["Na", "1a", 0, 0, 0], ["Ce", "1b", 0, 0, 0.5], ["Cu", "2i", 0.4513, 0.6406, 0.1681], ["Cl", "2i", 0.1035, 0.7759, 0.6802], ["Cl", "2i", 0.1187, 0.7523, 0.2027], ["Cl", "2i", 0.401, 0.2594, 0.5618], ["Cl", "2i", 0.4287, 0.275, 0.0634]], "relaxed_in": "r²SCAN+U (U = 1 eV on Ce)", "starting_structure": "a calculated one from the Alexandria database"}, "ground_state": {"method": "r²SCAN+U", "program": "dft", "energy_above_hull_meV_per_atom": 95, "magnetic_order": "ferromagnetic", "kind_of_order_is_decided_in_this_method": false}, "notes_on_the_results": {"notes": ["The gap of these bands, 0.33 eV, is well under HSE06's, 0.81, but HSE06 can overstate the gaps of such compounds, so either may be the nearer.", "The conduction band may be cerium's 4f, which r²SCAN misplaces.", "The remaining notes are on the crystal's structure and ground state.", "The magnetic order is undecided, since the lowest states are too close to rank with confidence.", "The gap depends on the order: in r²SCAN+U and on the same k-points, another state, with opposed spins and no net moment, has a gap that is 0.05 eV wider.", "The crystal has moments on Cu, which has no U, and in our tests on such compounds the gap in r²SCAN+U was typically a third of HSE06's."], "on_the_method": {"known_error": "We have no test on magnets or on bands as narrow as its electrons' and holes', whose masses depend strongly on the functional and the U, and whose real carriers often hop as small polarons."}}, "run_times": {"this_property": ["r²SCAN+U single point with band energies, 4 runs (12 atoms, 144 k-points, spin-polarised): from 70 s (bands at 100 k-points) to 2.0 min (bands at 209 k-points) on 16 vCPUs, summing to 6.3 min.", "BoltzTraP2, band interpolation and Boltzmann transport (12 atoms, 14 bands, 269 irreducible k-points): 7 s on 4 vCPUs (AMD EPYC).", "Together these used 1.7 vCPU-hours."]}}